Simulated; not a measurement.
{"formula": "CaPdCuSi2", "space_group": "I-4m2", "property": "orbital make-up of the electronic states", "method": {"name": "r²SCAN, with Löwdin's projections of the states", "program": "our DFT code", "known_error": "In our tests on 61 crystals, our DFT code and VASP agreed within 0.05 eV on a centre and 1 point on a share nine times in ten, but another choice of orbitals often changes a share by 10 to 60% of itself, and typically moves a centre by 0.1 eV, or by 0.3 for an early metal's d and 0.7 for a metal's p."}, "notes": ["Our DFT code projects the states on free atoms' orbitals, made orthogonal by Löwdin's method, and our own script averages over energy, so counts and shares are approximate.", "A shell's centre is the mean energy of the middle 80% of its filled states, over all its element's atoms, and its marks are the means around their 10% and 90% points. Its count includes its share of the bonds, so a formally empty shell has one too.", "Energies are from the Fermi level, and states are counted down to −12 eV, or −17 for Si 3p. A shell may have gaps between its marks, so its centre is a mean and needn't be a level. Weight in a distant band can pull a mark far out, and the centre too.", "Densities of states are of both spins, and are converged to about 5%, except beside narrow peaks and in dips. Those at the Fermi level are averaged over about 0.1 eV, so beside a steep edge they take in its tail.", "The rest of the states lies in shells that aren't named, such as most elements' outer s, or in no orbital, as between the atoms. Most metals' empty p shells aren't projected on, so their neighbours' counts and shares take in part of that weight.", "The empty d shell of Ca is projected on for the shares, and not for the counts.", "The d shell of Ca is wide enough to take in part of the neighbours' states, so its weight at the Fermi level can be too high."], "values": {"filled_shells": {"Pd 4d": {"electrons_per_atom": 9.3, "centre_eV": -3.96, "lower_mark_eV": -5.6, "upper_mark_eV": -2.0}, "Cu 3d": {"electrons_per_atom": 9.7, "centre_eV": -3.49, "lower_mark_eV": -4.5, "upper_mark_eV": -2.5}, "Si 3p": {"electrons_per_atom": 3.3, "centre_eV": -3.26, "lower_mark_eV": -6.4, "upper_mark_eV": -0.5}}, "states_at_the_fermi_level_per_eV_per_atom": 0.42, "mean_states_per_eV_per_atom_in_ranges_from_the_fermi_level": {"−1.5 to 0 eV": 0.5, "−0.3 to 0 eV": 0.44, "0 to 0.3 eV": 0.37, "0 to 1.5 eV": 0.29}, "shares_at_the_fermi_level_percent": {"Si 3p": 45, "Ca 3d": 18, "Pd 4d": 15, "Cu 3d": 7, "the rest": 15}, "states_at_the_fermi_level_per_eV_per_atom_of_its_element": {"Ca 3d": 0.38, "Pd 4d": 0.31, "Cu 3d": 0.16, "Si 3p": 0.46}}, "structure": {"cell": {"a": 4.13, "c": 9.83}, "sites": [["Ca", "2a", 0, 0, 0], ["Pd", "2c", 0, 0.5, 0.25], ["Cu", "2d", 0, 0.5, 0.75], ["Si", "4e", 0, 0, 0.3793]], "relaxed_in": "r²SCAN", "starting_structure": "a calculated one, made by putting other elements into a structure from the Materials Project or the Crystallography Open Database and relaxing it with the learned potential PET-OMat"}, "ground_state": {"method": "r²SCAN", "program": "our DFT code", "energy_above_hull_meV_per_atom": 11, "magnetic_order": "none"}, "notes_on_the_results": {"notes": ["Within 1.5 eV of the Fermi level the density of states, per eV and atom and averaged over about 0.1 eV, is highest (0.60) at the lower end of that range. Within 1.5 eV of the Fermi level it is lowest (0.19) at the upper end of that range."]}, "run_times": {"this_property": ["Our DFT code, r²SCAN single point with density of states, 2 runs (5 atoms, 9×9×9 k-mesh, 17×17×17 k-mesh for the density of states): 43 to 47 s each on 4 vCPUs (AMD EPYC).", "Of these, the runs added for the analysis of the shells (methods run: r²SCAN) used 2.9 vCPU-minutes.", "Of these, the runs added for the analysis of the Fermi level (methods run: r²SCAN) used 3.1 vCPU-minutes.", "A calculation may also rest on runs that weren't added for it."]}}